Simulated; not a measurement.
{"formula": "Cd4Be3Si3O12Se", "space_group": "P-43n", "property": "piezoelectric response", "method": {"name": "r²SCAN, from the Berry phases and stresses of strained cells, the Born charges and the vibrations at Γ, at 0 K", "program": "dft", "known_error": "In our tests of r²SCAN on three crystals like wurtzite, d₃₃ was 2 to 20% from the measured one, and a soft crystal's coefficients, or those whose electrons' and atoms' parts largely cancel, can be much further off."}, "notes": ["The coefficients are the independent ones of one domain, in Voigt's notation, with x along a and y in the plane of a and b. e is for a held strain, and d for a free crystal. Both change sign in the inverted crystal.", "The remaining notes are on the crystal's structure and ground state.", "The gap in r²SCAN is typically 20 to 30% too narrow, by our tests."], "structure": {"cell": {"a": 8.516}, "sites": [["Cd", "8e", 0.1767, 0.1767, 0.1767], ["Be", "6c", 0.25, 0.5, 0], ["Si", "6d", 0.25, 0, 0.5], ["O", "24i", 0.0679, 0.3552, 0.645], ["Se", "2a", 0, 0, 0]], "relaxed_in": "r²SCAN", "starting_structure": "a calculated one from the Materials Project"}, "values": {"largest_longitudinal_e_C_per_m2": 0.22, "largest_longitudinal_d_pC_per_N": 2.2, "largest_shear_d_pC_per_N": 3.8, "size_of_hydrostatic_d_pC_per_N": 0.0, "largest_longitudinal_g_mV_m_per_N": 32.3, "largest_thickness_coupling_k2_percent": 0.4, "largest_shear_thickness_coupling_k2_percent": 1.1, "largest_clamped_film_e31f_C_per_m2": 0.22, "largest_harvesting_figure_GPa": 0.72, "e_C_per_m2": {"e14": 0.19}, "d_pC_per_N": {"d14": 3.8}, "elastic_constants_GPa": {"C11": 171, "C12": 98.7, "C44": 49.9}}, "ground_state": {"method": "r²SCAN", "program": "dft", "energy_above_hull_meV_per_atom": 0, "magnetic_order": "none"}, "notes_on_the_results": {"notes": ["The longitudinal e is largest in size along [111], at +0.22 C/m². Of that, −0.11 comes from the electrons with the atoms held, and +0.33 from the atoms' shifts, to which the vibration at 915 cm⁻¹ (66% O and 34% Si, by kinetic energy) gives +0.21.", "A plate's most nearly longitudinal thickness vibration has a coupling k² of up to 0.4%, with the plate's normal along [111]. Along it, the static permittivity with the cell held is 7.7, and the stiffness against stretching is 189 GPa. A shear thickness vibration's k² is up to 1.1%, with the normal along [110]. Its motion is along (x, y, z) = (0.00, 0.00, 1.00), with an e of 0.19 C/m² in size and a stiffness at zero field of 49.9 GPa. The static permittivity along that normal is 7.7.", "In a film that its substrate holds in the plane, the transverse coefficient e₃₁,f, which is the charge on its faces for a stretch in the plane, is up to 0.22 C/m² in size, with the film's normal along (x, y, z) = (0.52, 0.52, 0.68). With that normal, e₃₁,f is −0.22 C/m² for a stretch along (x, y, z) = (0.71, −0.71, 0.00), against −0.18 for one across that. Of the −0.22, +0.11 comes from the electrons with the atoms held, and −0.33 from the atoms' shifts, to which the vibration at 915 cm⁻¹ (66% O and 34% Si, by kinetic energy) gives −0.21. The harvesting figure e₃₁,f²/ε is up to 0.72 GPa, with the normal along (x, y, z) = (0.52, 0.52, 0.67), where the film's relative permittivity is 7.7.", "In size, the largest longitudinal d is 2.2 pC/N, along [111]. The largest voltage coefficient g of a plate with electrodes on its faces, which is d over the free crystal's permittivity, both along its normal, is 32.3 mV m/N, along [111]. The largest shear coefficient of any cut is 3.8 pC/N in size, with the field along [001], and the shear in the plane normal to the field. The crystal isn't polar, so an equal pressure on all sides gives no polarisation."]}, "run_times": {"this_property": ["r²SCAN DFPT Γ-point phonons, permittivity and Born charges with their ground state (46 atoms, 3×3×3 k-mesh, further k-points of its own for the field's response): 8.3 min on 4 vCPUs (Intel Xeon 6975P-C).", "r²SCAN single point with Berry-phase polarisation, 3 runs (46 atoms, 3×3×3 k-mesh): 26 to 55 s each on 4 vCPUs (Intel Xeon), summing to 2.2 min.", "Together these used 42 vCPU-minutes."]}}